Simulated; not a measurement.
{"formula": "LiFeP", "space_group": "P4/nmm", "property": "orbital make-up of the electronic states", "method": {"name": "r²SCAN, with Löwdin's projections of the states", "program": "our DFT code", "known_error": "In our tests on 61 crystals, our DFT code and VASP agreed within 0.05 eV on a centre and 1 point on a share nine times in ten, but another choice of orbitals often changes a share by 10 to 60% of itself, and typically moves a centre by 0.1 eV, or by 0.3 for an early metal's d and 0.7 for a metal's p."}, "notes": ["Our DFT code projects the states on free atoms' orbitals, made orthogonal by Löwdin's method, and our own script averages over energy, so counts and shares are approximate.", "A shell's centre is the mean energy of the middle 80% of its filled states, over all its element's atoms, and its marks are the means around their 10% and 90% points. Its count includes its share of the bonds, so a formally empty shell has one too.", "Energies are from the Fermi level, and states are counted down to −12 eV, or −17 for P 3p. A shell may have gaps between its marks, so its centre is a mean and needn't be a level. Weight in a distant band can pull a mark far out, and the centre too.", "Densities of states are of both spins, and are converged to about 5%, except beside narrow peaks and in dips. Those at the Fermi level are averaged over about 0.1 eV, so beside a steep edge they take in its tail.", "The rest of the states lies in shells that aren't named, such as most elements' outer s, or in no orbital, as between the atoms. Most metals' empty p shells aren't projected on, so their neighbours' counts and shares take in part of that weight.", "The remaining notes are on the crystal's structure and ground state.", "In square sheets of Fe in tetrahedra, r²SCAN gives moments that are too large, and often a gap. Real crystals with such sheets are mostly metals, with smaller moments or, as in FeSe and LiFeAs, no magnetic order.", "r²SCAN can give a metal moments that are too large, or that the real one lacks, and can choose the wrong order."], "caution": "The crystal's structure or ground state is in some doubt; see the notes after the results.", "values": {"filled_shells": {"Fe 3d": {"electrons_per_atom": 6.8, "centre_eV": -2.8, "lower_mark_eV": -5.1, "upper_mark_eV": -0.7}, "P 3p": {"electrons_per_atom": 4.2, "centre_eV": -3.91, "lower_mark_eV": -5.8, "upper_mark_eV": -1.4}}, "states_at_the_fermi_level_per_eV_per_atom": 0.11, "mean_states_per_eV_per_atom_in_ranges_from_the_fermi_level": {"−1.5 to 0 eV": 0.57, "−0.3 to 0 eV": 0.1, "0 to 0.3 eV": 0.17, "0 to 1.5 eV": 0.52}, "shares_at_the_fermi_level_percent": {"Fe 3d": 70, "P 3p": 13, "the rest": 16}, "states_at_the_fermi_level_per_eV_per_atom_of_its_element": {"Fe 3d": 0.23, "P 3p": 0.043}}, "structure": {"origin_choice": 2, "cell": {"a": 3.733, "c": 6.026}, "sites": [["Li", "2c", 0.25, 0.25, 0.349], ["Fe", "2a", 0.75, 0.25, 0], ["P", "2c", 0.25, 0.25, 0.7783]], "relaxed_in": "r²SCAN", "starting_structure": "a calculated one from the Materials Project"}, "ground_state": {"method": "r²SCAN", "program": "our DFT code", "energy_above_hull_meV_per_atom": 0, "magnetic_order": "antiferromagnetic"}, "notes_on_the_results": {"notes": ["Within 1.5 eV of the Fermi level the density of states, per eV and atom and averaged over about 0.1 eV, is highest (0.98) at −0.75 eV. It stays above half of that from −1.43 to −0.48 eV. Within 1.5 eV of the Fermi level it is lowest (0.095) at −0.15 eV.", "The remaining notes are on the crystal's structure and ground state.", "Learned potentials relaxed some other structures of this formula and put them higher, and DFT didn't calculate them, so one may still be lower.", "In its magnetic order, a distortion strains the crystal by up to 1.5%, which is averaged out in the structure that is given."]}, "run_times": {"this_property": ["Our DFT code, r²SCAN single point with density of states (12 atoms, 8×8×8 k-mesh, 14×14×14 k-mesh for the density of states, spin-polarised): 32 s on 16 vCPUs (AMD EPYC)."]}}